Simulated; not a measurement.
{"formula": "YAgGe", "space_group": "P-62m", "property": "band gap", "method": {"name": "HSE06, without phonons or spin–orbit coupling", "program": "dft", "known_error": "In our tests HSE06 closed several narrow gaps, of up to 0.3 eV, and an optical one of 0.75 eV. A zero can also be false where the real crystal has a lower symmetry."}, "caution": "The crystal's structure or ground state is in some doubt; see the notes after the results.", "structure": {"cell": {"a": 7.144, "c": 4.206}, "sites": [["Y", "3f", 0.4147, 0, 0], ["Ag", "3g", 0.7493, 0, 0.5], ["Ge", "1a", 0, 0, 0], ["Ge", "2d", "1/3", "2/3", 0.5]], "relaxed_in": "r²SCAN", "starting_structure": "a calculated one from the Materials Project"}, "values": {"band_gap_eV": 0.0}, "ground_state": {"method": "r²SCAN", "program": "dft", "energy_above_hull_meV_per_atom": 0, "band_gap_eV": 0.0, "magnetic_order": "none"}, "notes_on_the_results": {"notes": ["The valence and conduction bands overlap, by at least 0.27 eV.", "The remaining notes are on the crystal's structure and ground state.", "Learned potentials relaxed some other structures of this formula and put them higher, and DFT didn't calculate them, so one may still be lower."]}, "run_times": {"this_property": ["HSE06 single point with band energies (9 atoms, 112 k-points, bands at 8 k-points): 62 s on 16 vCPUs (AMD EPYC)."]}}